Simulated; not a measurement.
{"formula": "BaAgScTe3", "space_group": "Cmcm", "property": "band gap under pressure", "method": {"name": "r²SCAN+rVV10, from cells of slightly less and more volume with the shape and atoms relaxed, at 0 K", "program": "dft", "known_error": "In our tests of r²SCAN on nine mostly stiff crystals without moments, the gap's dE/d ln V was on average 1.0 eV from the measured one and its dE/dP 7 meV per GPa, though a soft crystal's error per GPa can be many times that."}, "notes": ["The slopes leave out spin–orbit coupling, which can change them.", "The remaining notes are on the crystal's structure and ground state.", "r²SCAN+rVV10 puts Cu's and Ag's filled d levels too high, so such a compound's gap is typically 0.6 to 1.1 eV too narrow, and can close.", "With spin–orbit coupling a gap in r²SCAN+rVV10 is usually too narrow, so it needn't be nearer the real one than the gap without."], "caution": "The crystal's structure or ground state is in some doubt; see the notes after the results.", "structure": {"cell": {"a": 4.415, "b": 14.772, "c": 11.149}, "sites": [["Ag", "4c", 0, 0.4648, 0.25], ["Ba", "4c", 0, 0.7575, 0.25], ["Sc", "4a", 0, 0, 0], ["Te", "4c", 0, 0.0768, 0.25], ["Te", "8f", 0, 0.3653, 0.0419]], "relaxed_in": "r²SCAN+rVV10", "starting_structure": "a calculated one, made by putting other elements into a structure from the Materials Project or the Crystallography Open Database and relaxing it with the learned potential PET-OMat"}, "values": {"gap_slope_with_pressure_meV_per_GPa": -41.2, "gap_slope_with_log_volume_eV": 1.77, "least_direct_gap_slope_with_log_volume_eV": 1.16, "hydrostatic_bulk_modulus_GPa": 42.9}, "ground_state": {"method": "r²SCAN+rVV10", "program": "dft", "energy_above_hull_meV_per_atom": 21, "band_gap_eV": 0.64, "band_gap_with_spin_orbit_eV": 0.42, "magnetic_order": "none"}, "notes_on_the_results": {"notes": ["With 2% less and more volume (steps of 0.02 in ln V), and the shape and atoms relaxed, the pressure changes by +0.90 and −0.82 GPa, which is a bulk modulus of 42.9 GPa. Each 1% of volume changes a by 0.27%, b by 0.43% and c by 0.31%.", "The r²SCAN+rVV10 gap changes by −36 meV when squeezed and by +34 meV when stretched, so dE/d ln V is 1.77 eV and dE/dP is −41.2 meV per GPa.", "The least direct gap changes by −24 meV when squeezed and by +22 meV when stretched, so its dE/d ln V is 1.16 eV and its dE/dP is −26.9 meV per GPa.", "The remaining notes are on the crystal's structure and ground state.", "The crystal lies 21 meV per atom above another structure of this formula, one from OQMD in space group Pnma."]}, "run_times": {"this_property": ["r²SCAN+rVV10 relaxation in a fixed cell, 6 runs (12 atoms, 120 k-points): from 7 s (1 step) to 57 s (4 steps) on 16 vCPUs, summing to 1.9 min.", "r²SCAN+rVV10 single point with band energies, 3 runs (12 atoms, 80 k-points, bands at 54 k-points): 8 to 13 s each on 16 vCPUs, summing to 31 s.", "Together these used 39 vCPU-minutes."]}}